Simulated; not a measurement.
{"step": "Sc(acac)3* → Sc(CH3C(O)CHC(CH2)O)(acac)2* + H*", "covered_by": "CH3CH(CH2)CH3*, 5 in the cell, or 2.5 a nm²", "abbreviations": {"CH3CH(CH2)CH3": "isobutyl, C4H9", "acac": "acetylacetonate, C5H7O2"}, "face": "Al₃Sc(111)", "about": "Part of a network of reactions for the thermal atomic layer deposition of Al3Sc on itself. The slab was cut from the crystal at rev-vdW-DF2's lattice (a = 4.094 Å), and is 7.3 Å thick, with its lowest 50% of atoms held and Al and Sc outermost. In rev-vdW-DF2 it had the lowest surface energy of 9 endings of 5 low-index faces that aren't polar, each in its smallest cell, at chemical potentials midway between those of the film's equilibria with its two neighbouring solids. In rev-vdW-DF2's tests of this slab with Cl, CO and an adatom, a finer k-mesh than the energies' moved an energy of adsorption by up to 0.03 eV (2.3%), a wider cell (where the site was the same) by 0.04 eV (2.8%), and more held layers by 0.11 eV (7.6%), where the percentages are of those energies' mean size.", "method": "Plane-wave PAW DFT in our DFT code. rev-vdW-DF2 made the structures and vibrations, from starts that learned potentials proposed, and r²SCAN+rVV10, optB88-vdW and RPBE are single points on those structures. optB88-vdW is close kin to rev-vdW-DF2, so their agreement shows little. RPBE has no dispersion, so it binds large fragments too weakly, to the slab and to each other. A star marks what is adsorbed. Energies are electronic, with no zero-point energy unless they say so. PET-MAD ran with D3 dispersion. The slab is Al84Sc28, with its lowest 56 atoms held, in a cell of 2.03 nm² by 27.5 Å, with a dipole correction. Its k-mesh is 2×2 shifted for structures and 2×2 shifted for energies, which are extrapolated from a Gaussian smearing of 0.2 eV. Each energy had a search for lower electronic states. rev-vdW-DF2's also tested for a magnet, and the other methods have spin only where it found one. In a bond or a structure the slab's atoms are marked (s) and the layer's (l), and z is from the slab's highest atom under the layer alone. Atoms count as bonded within 1.22 times the sum of their covalent radii plus 0.1 Å, and hollows of different stacking aren't told apart. Wavenumbers are with the slab held still, so by the reduced mass the stretch of a bond to one of its atoms is too low, by up to about half where that atom is much the lighter. The layer is held still too, so the stretch of a heavy atom's bond to one of its light atoms can be several times too low. The layer's copies are spectators, and whatever the equation names is added to them. Every structure has that same count, which stay whole on the slab but are arranged anew, and its energy is taken against the layer alone, as its own search arranged it, which needn't be the lowest way. What is added can squeeze the spectators into the rest of a small cell, which can cost more than on a wide face at this coverage. Only a metal atom that is added, bare or in a complex, may bond to spectators, and not if one of its ligands is their like. Any other bond to one counts as another species, and so as another step. Whether such a layer would form, or last at a process's temperature, isn't tested here. Each reactant and product is at its lowest found, in a cell of its own with the whole layer. But Sc(acac)3* was sought by landing the free molecule, so a lower form may lie behind a barrier. A path may pass through such a form, and the values still count from the given one.", "the_layer_alone_in_rev-vdW-DF2": {"copies_by_their_bonds": {"C to 1 Al and 1 Sc; H to 1 Sc": 5}}, "search": "The learned potential PET-MAD began 18 scans and 40 guesses with the bonds half made, tried tops in 64 further arrangements of the spectators, and refined the lowest. DFT tried 2 of its lowest paths, and a lower one may exist. Moves between sites, of the spectators too, are taken to be faster than the step.", "known_errors": ["Against 15 barriers of small molecules on Ru, Rh, Ir and NiAl, derived from measurements (three are those of functionals that match molecular beams, one of them RPBE), the mean absolute error was 0.41 eV (46% of the mean size) in rev-vdW-DF2, 0.50 (55%) in r²SCAN+rVV10, 0.35 (39%) in optB88-vdW and 0.16 (18%) in RPBE. On average rev-vdW-DF2 put the 7 from the gas 0.56 eV (77%) too low, the 5 splittings on the surface 0.29 eV (31%) too low and the 3 recombinations 0.28 eV (22%) too high. In rev-vdW-DF2, 29 differences between them of over 0.2 eV (0.87 on average) were 58% off, and 86% had the right sign. So rev-vdW-DF2 missed our pass mark (0.2 eV and 25%, with differences under 50% off and 85% right in sign). RPBE met it. Trends between faces are barely tested. No measured case had a halogen, a precursor or a large ligand, or was on Mo or a silicide.", "In all 26 whole reactions that were checked against tabulated enthalpies (of metal halides, carbonyls and RuO₄), all four methods put the way from the gaseous precursor to the film too far uphill, by a mean 1.6 to 1.9 eV a molecule (47% to 57% of the mean size). Their spread doesn't show this error, and how it's shared among the steps is unknown.", "That check is of clean faces. Among spectators only two values were checked, water's binding among O on Ru and CO's barrier to burning among O on Rh (with 0.44 of a layer, against the measured 0.5), and the mean absolute error was 0.18 eV (20% of the mean size) in rev-vdW-DF2, 0.33 (37%) in r²SCAN+rVV10, 0.18 (21%) in optB88-vdW and 0.27 (30%) in RPBE. These are too few for a pass.", "A lower arrangement may exist. A fragment that is no step's reactant has seldom had such a start.", "Of 161 random states and tops on covered faces, a search twice as long from another seed found one lower by over 0.1 eV for 29 (18%), by 1.12 eV at most, and only a higher one for 25. It found one for 1 of the 2 that had none.", "In 14 random cases with no spin in the narrower cells, VASP's r²SCAN+rVV10 gave the saddles' heights over their two ends within 0.008 eV of this program's on average (1.0% of their mean size), and 0.04 eV at worst."], "outcome": "The top is a saddle that was converged on DFT's forces, with a negative curvature along its mode. DFT relaxations from its two sides gave the structures before and after it. Those could stop at 0.05 eV/Å, so either may be a shelf and no true minimum.", "top_above_the_reactants_eV": {"covered": {"rev-vdW-DF2": 1.08, "r²SCAN+rVV10": 1.15, "optB88-vdW": 1.09, "RPBE": 1.1, "range": "0.07 eV, 6% of their mean size (0.07 eV without RPBE)"}, "clean": {"rev-vdW-DF2": 0.7, "r²SCAN+rVV10": 0.69, "optB88-vdW": 0.7, "RPBE": 1.12}}, "top_above_the_free_molecule_eV": {"covered": {"rev-vdW-DF2": -1.27, "r²SCAN+rVV10": -1.41, "optB88-vdW": -1.75, "RPBE": 3.88, "range": "5.63 eV, 271% of their mean size (0.48 eV without RPBE)", "signs": "differ, but only by RPBE's"}, "clean": {"rev-vdW-DF2": -2.22, "r²SCAN+rVV10": -2.42, "optB88-vdW": -2.44, "RPBE": 1.84}}, "rise_of_the_top_from_the_clean_face_eV": {"rev-vdW-DF2": 0.94, "r²SCAN+rVV10": 1.01, "optB88-vdW": 0.69, "RPBE": 2.04, "range": "1.35 eV, 115% of their mean size (0.32 eV without RPBE)", "signs": "agree"}, "entrance": {"about": "A rough estimate of what it costs to get through the layer. PET-MAD pressed the molecule through the layer onto the slab and lifted it off in several ways, and DFT relaxed only the highest point of the lowest one or two, with the height of its centre held and springs that keep its bonds from stretching far, which can raise it. A point whose layer then moved by over 0.8 Å is passed over, so the easiest way in may be lower. It lay 5.8 Å from the slab. That is no saddle, it includes any rearranging of the layer, and the factor has no entropy. The layer moved by up to 0.6 Å in that relaxation, so a point further in may lie higher.", "above_the_free_molecule_eV": {"r²SCAN+rVV10": 0.09, "optB88-vdW": -0.02, "RPBE": 0.68, "signs": "too near zero to tell"}, "°C": [200, 300, 400], "log10_Boltzmann_factor": {"rev-vdW-DF2": [-1.4, -1.2, -1.0], "r²SCAN+rVV10": [-0.9, -0.8, -0.6], "optB88-vdW": [0.0, 0.0, 0.0], "RPBE": [-7.3, -6.0, -5.1], "range": [7.3, 6.0, 5.1], "range_without_RPBE": [1.4, 1.2, 1.0]}}, "rates": {"about": "By transition-state theory, at kT/h over the highest in free energy of the top and the two sides, with no tunnelling, diffusion or count of equivalent paths. Where two fragments meet, a constant is per site, and is to be multiplied by both coverages. The adsorbate's atoms vibrate harmonically on a rigid slab, with imaginary modes and those under 50 cm⁻¹ raised to that, which understates the entropy of what is loosely bound. They leave out the layer's own vibrations and the entropy of its arrangements. The products apart have no energy here, so no rise to them is counted.", "°C": [200, 300, 400], "forward": {"rev-vdW-DF2_zero_point_change_to_the_top_eV": -0.18, "rev-vdW-DF2_prefactor_over_the_top_at_300_°C_per_s": "8.2e+12", "log10_rate_constant_per_s": {"rev-vdW-DF2": [3.3, 5.1, 6.3], "r²SCAN+rVV10": [2.6, 4.4, 5.8], "optB88-vdW": [3.2, 4.9, 6.2], "RPBE": [3.1, 4.8, 6.1], "range": [0.7, 0.7, 0.5], "range_without_RPBE": [0.7, 0.7, 0.5]}}, "from_the_gas": {"about": "Of an ideal gas that is trapped at every collision, and then either leaves or takes this step, on 15 sites a nm². It assumes a free way to where the path begins, which may be a ready hole in the layer, so the real chance may be orders of magnitude lower, as by the entrance's factor.", "collisions_per_site_and_s_at_10_Pa": [4400.0, 4000.0, 3700.0], "log10_chance_per_collision_if_the_way_in_is_free": {"rev-vdW-DF2": [0.0, 0.0, -0.2], "r²SCAN+rVV10": [0.0, 0.0, 0.0], "optB88-vdW": [0.0, 0.0, 0.0], "RPBE": [-50.1, -43.2, -38.3], "range": [50.1, 43.2, 38.3], "range_without_RPBE": [0.0, 0.0, 0.2]}}}, "in_rev-vdW-DF2": {"apart": {"Sc(acac)3*": "Sc to 3 Al; C to 1 Sc (×2); O to 1 Al (×2); C to 1 Al and 1 Sc; C to 1 Al; O to 1 Al and 1 Sc; O to 1 Sc"}, "along_the_path": {"before": {"eV_against_the_top_on_the_structures_mesh": -1.08, "parting_C25–H26_Å": 1.1, "bonded": "Sc to 3 Al; C to 1 Sc (×2); O to 1 Al (×2); C to 1 Al and 1 Sc; C to 1 Al; O to 1 Al and 1 Sc; O to 1 Sc"}, "top": {"eV_against_the_top_on_the_structures_mesh": 0.0, "parting_C25–H26_Å": 1.65, "bonded": "Sc to 3 Al; C to 1 Sc (×2); O to 1 Al (×2); H to 1 Al; C to 1 Al; O to 1 Al and 1 Sc; O to 1 Sc"}, "after": {"eV_against_the_top_on_the_structures_mesh": -0.53, "parting_C25–H26_Å": 2.81, "bonded": "Sc to 2 Al; O to 1 Al (×2); C to 1 Sc; H to 2 Al and 1 Sc; C to 1 Al; O to 1 Al and 1 Sc; O to 1 Sc"}}, "at_the_top": {"bonds_to_the_slab_Å": {"Sc1–Al(s)": [3.12, 3.27, 3.43], "C20–Sc(s)": [2.64], "O21–Al(s)": [1.92], "C22–Sc(s)": [2.56], "H26–Al(s)": [1.83], "O29–Al(s)": [1.89], "C34–Al(s)": [2.15], "O35–Al(s)": [1.94], "O35–Sc(s)": [2.32], "O43–Sc(s)": [2.15]}, "own_bonds_Å": {"C2–C6": 1.5, "Sc1–O7": 2.11, "C6–O7": 1.28, "C6–C8": 1.41, "C8–C10": 1.4, "C10–C11": 1.5, "Sc1–O15": 2.09, "C10–O15": 1.29, "C16–C20": 1.5, "Sc1–O21": 2.15, "C20–O21": 1.41, "C20–C22": 1.41, "C22–C24": 1.42, "C24–C25": 1.4, "Sc1–O29": 2.12, "C24–O29": 1.39, "C30–C34": 1.53, "Sc1–O35": 2.24, "C34–O35": 1.5, "C34–C36": 1.48, "Sc1–C38": 2.7, "C36–C38": 1.36, "C38–C39": 1.5, "Sc1–O43": 2.16, "C38–O43": 1.38}, "bader_charge_e": -3.48, "bader_charges_e": {"Sc1": 2.01, "C2": 0.01, "C6": 0.79, "O7": -1.18, "C8": -0.06, "C10": 0.76, "C11": 0.01, "O15": -1.19, "C16": 0.03, "C20": 0.3, "O21": -1.31, "C22": -0.17, "C24": 0.41, "C25": -0.07, "O29": -1.34, "C30": -0.0, "C34": -0.14, "O35": -1.32, "C36": -0.09, "C38": 0.42, "C39": 0.03, "O43": -1.25}, "work_function_eV": {"the_layer_alone": 3.83, "with_it": 3.12}, "wavenumbers_cm-1": "1092i 40 48 57 83 93 96 102 105 111 126 135 140 149 154 167 180 183 185 191 197 211 225 227 242 251 256 274 282 289 298 306 334 343 357 367 371 396 404 408 420 428 444 464 471 487 488 527 542 565 571 645 649 651 680 714 773 782 819 825 832 875 880 922 925 928 937 965 989 993 1002 1002 1009 1015 1016 1017 1024 1049 1098 1153 1168 1176 1208 1237 1268 1271 1304 1321 1341 1343 1345 1346 1348 1382 1409 1413 1418 1418 1420 1422 1426 1429 1432 1436 1442 1502 1520 1556 1586 2871 2880 2946 2947 2949 2958 2971 3001 3002 3003 3006 3029 3037 3042 3045 3049 3050 3061 3118 3141", "to_the_nearest_spectators_Å": ["H40–H(l) 1.95", "H28–H(l) 2.14", "H18–H(l) 2.26"], "structure_Å": "Sc1 0.00 0.00 2.45; C2 2.71 0.64 5.92; H3 3.13 1.57 5.51; H4 2.61 0.72 7.01; H5 3.43 -0.17 5.69; C6 1.41 0.33 5.24; O7 1.43 0.31 3.96; C8 0.25 0.08 5.99; H9 0.31 0.12 7.08; C10 -0.98 -0.27 5.41; C11 -2.16 -0.57 6.29; H12 -2.97 0.14 6.06; H13 -1.92 -0.50 7.35; H14 -2.54 -1.58 6.07; O15 -1.17 -0.37 4.14; C16 -1.00 -3.95 2.83; H17 -1.16 -3.47 3.82; H18 -0.53 -4.93 2.99; H19 -1.99 -4.10 2.38; C20 -0.13 -3.06 1.99; O21 -0.75 -1.84 1.64; C22 1.26 -3.11 2.18; H23 1.65 -4.02 2.63; C24 2.19 -2.04 2.02; C25 3.54 -2.06 2.42; H26 4.55 -2.10 1.12; H27 3.93 -2.94 2.92; H28 3.96 -1.09 2.70; O29 1.72 -0.84 1.53; C30 -3.40 1.77 2.70; H31 -3.72 2.71 3.17; H32 -4.30 1.37 2.18; H33 -3.10 1.06 3.48; C34 -2.26 2.07 1.73; O35 -1.70 0.78 1.21; C36 -1.20 2.80 2.46; H37 -1.59 3.54 3.17; C38 0.16 2.70 2.44; C39 1.03 3.53 3.32; H40 1.34 4.44 2.78; H41 0.52 3.84 4.24; H42 1.94 2.97 3.58; O43 0.83 1.81 1.62; Al(s) 1.51 -0.79 -0.35; Al(s) -1.12 -1.82 -0.24; Al(s) -0.69 0.96 -0.43; Sc(s) 1.03 -3.72 -0.29; Al(s) 3.79 -2.87 -0.36; Al(s) -2.89 3.10 -0.04; Sc(s) -3.40 0.06 -0.20; Sc(s) 1.96 2.08 -0.18; H(l) 3.15 4.85 2.19; H(l) 5.70 -1.19 3.94; H(l) -0.28 -7.16 3.26"}}, "notes": ["The two faces' tops are bound in unlike ways, so their difference includes a change of path.", "In RPBE the reactant lies above the free molecule at this structure, so barriers and rates from that state mean little there."], "run_times": ["a search for a fragment's layers with the learned potential PET-MAD (268 atoms): 8,080 s on 16 vCPUs (Intel Xeon).", "anneals by molecular dynamics, and relaxations with a learned potential, and not DFT (177 atoms): 40 s on one shared H100.", "relaxations with a learned potential, and not DFT (177 atoms): 1 s on one shared H100.", "rev-vdW-DF2 relaxation of a slab in our DFT code, 4 runs (177 atoms): 186 to 305 s each on 16 vCPUs (AMD EPYC, Intel Xeon).", "rev-vdW-DF2 single point on a slab in our DFT code, with a search for lower electronic states, 4 runs (177 to 220 atoms): 93 to 535 s each on 16 vCPUs (AMD EPYC, Intel Xeon).", "a search for a fragment's poses with the learned potential PET-MAD (155 atoms): 2,924 s on 16 vCPUs (AMD EPYC).", "a search for a step's saddles with the learned potential PET-MAD, 2 runs (155 to 220 atoms): 1,093 to 2,127 s each on 16 vCPUs (AMD EPYC, Intel Xeon).", "a search for a fragment's poses among spectators with the learned potential PET-MAD (220 atoms): 3,706 s on 16 vCPUs (Intel Xeon).", "rev-vdW-DF2 search for a saddle and its ends in our DFT code, with the learned potential PET-MAD choosing the steps (220 atoms): 2,287 s on 16 vCPUs (Intel Xeon).", "r²SCAN+rVV10 single point on a slab in our DFT code, with a search for lower electronic states, 2 runs (177 to 220 atoms): 128 to 144 s each on 16 vCPUs (AMD EPYC).", "optB88-vdW single point on a slab in our DFT code, with a search for lower electronic states, 2 runs (177 to 220 atoms): 68 to 85 s each on 16 vCPUs (AMD EPYC, Intel Xeon).", "RPBE single point on a slab in our DFT code, with a search for lower electronic states, 2 runs (177 to 220 atoms): 69 to 74 s each on 16 vCPUs (AMD EPYC, Intel Xeon).", "rev-vdW-DF2 force constants of an adsorbate by finite differences in our DFT code, 8 runs (220 atoms): 899 to 2,635 s each on 16 vCPUs (AMD EPYC, Intel Xeon)."]}